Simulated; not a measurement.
{"formula": "Al2GeSe", "space_group": "I-42d", "property": "point defect", "of": {"defect": "Ge vacancy"}, "method": {"name": "DD-RSH-CAM supercell at one k-point, with the atoms held where r²SCAN left them after a search in PBEsol, and corrected for its size", "program": "VASP 6.6.1, with our DFT code for the band gap and the permittivities, and pydefect 0.10.1 for the correction", "known_error": "Seven anion vacancies' levels were 0.2 eV from measured ones on average."}, "notes": ["Charges from +4 to −4 were calculated, in a supercell of 48 atoms whose images lie 10.7 Å apart. There, at one mean-value k-point, away from Γ, VASP relaxed 26 defect structures with PBEsol, and then, with r²SCAN, the best at each charge that the defect held. A relaxation stops, often at its first step in the second functional, once it is predicted to gain under 4 meV more in the first or 8 meV in the second, and that gain is counted. One that runs out of steps may have up to 50 meV left. The size correction (after Kumagai and Oba) uses a static permittivity of 12.1 to 12.4 by axis.", "Only the nearest neighbours are listed, so longer bonds may be left out.", "The remaining notes are on the crystal's structure and ground state.", "The gap in r²SCAN is typically 20 to 30% too narrow, by our tests."], "caution": "Some of these results are doubtful; see the notes after them.", "values": {"host_band_gap_eV": 1.89, "stable_charges": [2, 0, -2], "further_charges_may_be_stable": true, "transition_levels": [{"charges": "+2/0", "above_valence_band_eV": 0.43, "below_conduction_band_eV": 1.46}, {"charges": "0/-2", "above_valence_band_eV": 1.24, "below_conduction_band_eV": 0.65}]}, "structure": {"cell": {"a": 5.723, "c": 11.576}, "sites": [["Al", "8d", 0.2317, 0.25, 0.125], ["Ge", "4a", 0, 0, 0], ["Se", "4b", 0, 0, 0.5]], "relaxed_in": "r²SCAN", "starting_structure": "a calculated one from the Alexandria database"}, "ground_state": {"method": "r²SCAN", "program": "our DFT code", "energy_above_hull_meV_per_atom": 13, "magnetic_order": "none"}, "notes_on_the_results": {"notes": ["VASP then ran DD-RSH-CAM on six of the defect's structures and on the perfect cell, with the atoms held. Those are the states that were stable in r²SCAN or might become so, and the hybrid hasn't tested any other charge. The valence-band top is the perfect cell's highest level, moved by r²SCAN's step from its k-point to the true top, and the gap of 1.9 eV is DD-RSH-CAM's by our DFT code. DD-RSH-CAM's share of exact exchange falls from 100% at short range to 11% at long range, which is the inverse of the crystal's electronic permittivity, and is half way between at 0.4 Å.", "As the Fermi level rises through the gap, the defect's charge goes from +2 to 0, then −2. (+2/0) lies 0.43 eV above the valence-band top and 1.46 eV below the conduction-band bottom. It takes more than one electron at once (negative U), and there the charge +1 lies 0.15 eV higher. (0/−2) lies 1.24 eV above the valence-band top and 0.65 eV below the conduction-band bottom. It takes more than one electron at once, but there the charge −1 lies 0.08 eV higher, so near that a negative U isn't shown.", "Counting from the valence-band top, the study from r²SCAN's energies, in HSE06's gap of 1.8 eV, has (+2/0) at 0.34 eV; (0/−2) at 1.11 eV. That puts (+2/0) 1.47 eV and (0/−2) 0.70 eV below HSE06's conduction-band bottom.", "At a charge of +2, its 4 nearest Al (at first 2.43 Å away) move by up to 0.7 Å outwards and 0.3 Å inwards. At a charge of 0, one Al atom nearby moves 1.0 Å, and then has 1 Ge at 2.42 Å, 1 Se at 2.53 Å and 1 Al at 2.75 Å, while one other Al atom moves 0.9 Å. At a charge of −2, one Al atom nearby moves 1.7 Å towards the site, and then has 3 Al at 2.53 to 2.67 Å and 1 Ge at 2.67 Å.", "The study in r²SCAN has these doubts, which the hybrid hasn't tested. With the Fermi level at the valence-band top, Se on Ge's site and a distant vacancy of Se together cost 1.5 eV less, so there this vacancy may turn into such a pair."]}, "run_times": {"this_property": ["Our DFT code, r²SCAN DFPT permittivity and Born charges with their ground state (8 atoms, 75 k-points, further k-points of its own for the field's response): 28 s on 4 vCPUs (AMD EPYC).", "Our DFT code, RPA@r²SCAN dielectric matrix at one q-point with its ground state (8 atoms, 4 k-points, 791 empty bands, 150 eV screening cutoff): 18 s on 16 vCPUs (AMD EPYC).", "Our DFT code, DD-RSH-CAM single point (8 atoms, 75 k-points): 38 s on 16 vCPUs (AMD EPYC).", "Our DFT code, DD-RSH-CAM's screened stand-in single point with band energies (8 atoms, 75 k-points, bands at 6 k-points): 89 s on 16 vCPUs (AMD EPYC).", "Our DFT code, r²SCAN single point (8 atoms, 75 k-points): 6 s on 4 vCPUs (AMD EPYC).", "Our DFT code, HSE06 single point with band energies (8 atoms, 75 k-points, bands at 6 k-points): 67 s on 16 vCPUs (AMD EPYC).", "Our DFT code, r²SCAN single point with band energies (8 atoms, 5×5×5 k-mesh, bands at 4 k-points): 7 s on 4 vCPUs (AMD EPYC).", "Our DFT code, r²SCAN DFPT Γ-point phonons, permittivity and Born charges with their ground state (8 atoms, 75 k-points, further k-points of its own for the field's response): 32 s on 16 vCPUs (AMD EPYC).", "pydefect, finite-size charge corrections, 33 runs: 2 to 4 s each on 4 vCPUs, summing to 83 s.", "Its runs, timed or not, include those on the perfect crystal, and the semilocal search for the defect's structures."]}}